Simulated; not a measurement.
{"formula": "Ba2HfZrO6", "space_group": "Fm-3m", "property": "effective masses", "method": {"name": "r²SCAN without spin–orbit coupling or phonons, as the bare bands' conductivity masses, averaged over each edge's carriers at 300 K", "program": "The DFT code and BoltzTraP2 26.3.1", "known_error": "In our tests against HSE06 with spin–orbit coupling, r²SCAN's mean masses were 8% off for the electrons of 12 semiconductors and 13% off for the holes of nine, which were mostly too light."}, "notes": ["The distance to the next band is the least at one k-point, among the states within 0.1 eV of the edge.", "The remaining notes are on the crystal's structure and ground state.", "The gap in r²SCAN is typically 20 to 30% too narrow, by our tests."], "values": {"electron_mass_mₑ": 0.54, "electron_density_of_states_mass_mₑ": 1.5, "effective_density_of_conduction_states_at_300_K_per_cm3": 4.5e+19, "conduction_bottom_at": "Γ", "distance_to_the_next_conduction_band_eV": 0.0, "hole_mass_mₑ": 2.1, "hole_density_of_states_mass_mₑ": 6.9, "effective_density_of_valence_states_at_300_K_per_cm3": 4.5e+20, "valence_top_at": "Γ", "distance_to_the_next_valence_band_eV": 0.0}, "structure": {"cell": {"a": 8.382}, "sites": [["Ba", "8c", 0.25, 0.25, 0.25], ["Hf", "4a", 0, 0, 0], ["Zr", "4b", 0.5, 0.5, 0.5], ["O", "24e", 0.2491, 0, 0]], "relaxed_in": "r²SCAN", "starting_structure": "a calculated one from the Alexandria database"}, "ground_state": {"method": "r²SCAN", "program": "dft", "energy_above_hull_meV_per_atom": 0, "magnetic_order": "none"}, "notes_on_the_results": {"notes": ["Three bands meet at the conduction bottom.", "Three bands meet at the valence top."]}, "run_times": {"this_property": ["r²SCAN single point with band energies, 3 runs (10 atoms, 4×4×4 k-mesh): from 8 s (bands at 20 k-points) to 12 s (bands at 108 k-points) on 4 vCPUs (AMD EPYC), summing to 31 s.", "r²SCAN single point with band energies, 3 runs (10 atoms, 4×4×4 k-mesh): from 8 s (bands at 168 k-points) to 11 s (bands at 320 k-points) on 16 vCPUs (AMD EPYC), summing to 27 s.", "BoltzTraP2, band interpolation and Boltzmann transport (10 atoms, 9 bands, 358 irreducible k-points): 17 s on 4 vCPUs (AMD EPYC).", "Together these used 10 vCPU-minutes."]}}